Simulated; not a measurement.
{"formula": "FrAu2As", "space_group": "Cmcm", "property": "spin–orbit splittings at the band edges", "method": {"name": "r²SCAN with spin–orbit coupling", "program": "dft", "known_error": "In our tests on 11 semiconductors with no atom heavier than tellurium, r²SCAN's split-off energies were typically 5% under the measured ones (in Carrier and Wei, arXiv:cond-mat/0403409), while its gaps are usually too narrow, and its spin splittings have had only one test against measurement (Sakano et al., arXiv:1205.3005)."}, "notes": ["The bands, and so the gap, were made self-consistent with spin–orbit coupling, with no atom moved.", "The crystal has an inversion, which with time reversal keeps every level twofold, so no band's spins are split.", "Coordinates of k are in the reciprocal axes of the conventional cell.", "The remaining notes are on the crystal's structure and ground state.", "Nearly all the compounds of Fr from which the hull is built are copies of like elements' compounds, so a missing competing phase is likelier than usual."], "caution": "The crystal's structure or ground state is in some doubt; see the notes after the results.", "values": {"r²SCAN_gap_without_the_coupling_eV": 1.03, "r²SCAN_gap_with_the_coupling_eV": 1.04, "valence_top_at": "near k = (0.51, 0.01, 0.43)", "conduction_bottom_at": "near k = (0, 0.07, 0)", "valence_spin_splitting_meV": 0, "valence_spin_splitting_coefficient_α_eV_Å": 0, "conduction_spin_splitting_meV": 0, "conduction_spin_splitting_coefficient_α_eV_Å": 0}, "structure": {"cell": {"a": 4.738, "b": 14.802, "c": 7.498}, "sites": [["Fr", "4c", 0, 0.3618, 0.25], ["Au", "4a", 0, 0, 0], ["Au", "4c", 0, 0.6479, 0.25], ["As", "4c", 0, 0.1071, 0.25]], "relaxed_in": "r²SCAN+rVV10", "starting_structure": "a guess, made by putting other elements into another crystal's structure, with its cell estimated from like compounds, by learned potentials and a fit to DFT's volumes"}, "ground_state": {"method": "r²SCAN+rVV10", "program": "dft", "energy_above_hull_meV_per_atom": 19, "magnetic_order": "none"}, "notes_on_the_results": {"notes": ["Without the coupling, neither edge is a threefold level that lies clear of the other bands, so no split-off energy is given.", "The remaining notes are on the crystal's structure and ground state.", "At its size, the gap in r²SCAN+rVV10 is typically 20 to 40% too narrow, by our tests, and can be under half the real one."]}, "run_times": {"this_property": ["r²SCAN single point, 2 runs (8 atoms): 8 s (45 k-points) and 23 s (144 k-points) on 4 vCPUs.", "r²SCAN single point with band energies, 4 runs (8 atoms, 45 k-points): from 18 s (bands at 7 k-points) to 33 s (bands at 45 k-points) on 4 vCPUs (Intel Xeon), summing to 1.7 min.", "r²SCAN+SOC single point with band energies (8 atoms, 45 k-points, with a search for the band edges over many further k-points): 3.6 min on 16 vCPUs (AMD EPYC).", "Together these used 67 vCPU-minutes."]}}